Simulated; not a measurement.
{"formula": "FrYbMnSe3", "space_group": "Cmcm", "property": "band gap", "method": {"name": "HSE06, without phonons or spin–orbit coupling", "program": "dft", "known_error": "In our tests on 44 magnetic insulators of 3d metals, HSE06 missed the measured gap, mostly an edge of absorption, by 0.7 eV on average, and was usually too wide."}, "notes": ["The least direct gap is taken within one spin.", "HSE06 can hold up moments and open a false gap in a compound that is really a metal, as many with one d electron or a mixed valence are.", "HSE06 with spin–orbit coupling isn't set up here for magnets.", "Spin–orbit coupling, which is left out, splits a partly filled f shell, and may change this gap markedly.", "Coordinates of k are in the reciprocal axes of the conventional cell.", "The remaining notes are on the crystal's structure and ground state.", "One compound that might be among its lowest competing phases, FrYb₃Se₅ (structure by analogy, space group Pnma, with 36 atoms in its primitive cell), went uncalculated, so the energy above the hull may be too low.", "Nearly all the compounds of Fr from which the hull is built are copies of like elements' compounds, so a missing competing phase is likelier than usual.", "r²SCAN binds trivalent Yb too weakly, by about 0.6 eV for each Yb atom beyond its usual error, and divalent YbCl₂ by 0.4, in our tests against measurement. It also puts Yb's filled 4f levels too high, which narrows the gap of a compound of divalent Yb or closes it.", "r²SCAN+rVV10 can give a metal moments that are too large, or that the real one lacks, and can choose the wrong order."], "caution": "The crystal's structure or ground state is in some doubt; see the notes after the results.", "structure": {"cell": {"a": 4.176, "b": 16.001, "c": 11.019}, "sites": [["Fr", "4c", 0, 0.262, 0.25], ["Yb", "4a", 0, 0, 0], ["Mn", "4c", 0, 0.5435, 0.25], ["Se", "4c", 0, 0.9522, 0.25], ["Se", "8f", 0, 0.3835, 0.5539]], "relaxed_in": "r²SCAN+rVV10", "starting_structure": "a guess, made by putting other elements into another crystal's structure, with its cell estimated from like compounds, by learned potentials and a fit to DFT's volumes"}, "values": {"band_gap_eV": 0.97, "gap_type": "indirect", "valence_top_at": "Γ", "conduction_bottom_at": "zone-boundary point k = (0.5, 0.5, 0)", "least_direct_gap_eV": 1.1, "least_direct_gap_at": "Γ", "band_gap_with_spin_orbit_eV": null}, "ground_state": {"method": "r²SCAN+rVV10", "program": "dft", "energy_above_hull_meV_per_atom": 0, "band_gap_eV": 0.0, "band_gap_with_spin_orbit_eV": 0.0, "magnetic_order": "ferrimagnetic", "kind_of_order_is_decided_in_this_method": false}, "notes_on_the_results": {"notes": ["Both edges belong to the majority spin.", "The structure was relaxed as a metal's, since r²SCAN+rVV10 leaves it no gap.", "The remaining notes are on the crystal's structure and ground state.", "The magnetic order is undecided, since the lowest states are too close to rank with confidence.", "With an open 4f shell on Yb, the crystal may really have a gap: in our tests r²SCAN left none in NaYbS₂, to which HSE06 gave 2.2 eV.", "Spin–orbit coupling takes the ground state's density of states at the Fermi level from 0.56 to 0.91 per eV per atom. So large a change may come from a sharp peak, and is then unreliable."]}, "run_times": {"this_property": ["HSE06 single point with band energies, 2 runs (12 atoms, 10 k-points, bands at 10 k-points, spin-polarised): 10 min each on 32 vCPUs (Intel Xeon).", "PBEsol+U single point, 2 runs (12 atoms, 10 k-points, spin-polarised): 49 to 59 s each on 4 vCPUs (Intel Xeon).", "PBEsol+U search for the lowest filling of the orbitals (12 atoms, 10 k-points, spin-polarised, light settings): 36 s on 4 vCPUs (Intel Xeon).", "Together these used 11 vCPU-hours."]}}